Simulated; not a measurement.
{"property": "XPS core-level shifts at a defect", "host": "α-quartz SiO₂", "formula": "SiO2", "space_group": "P3_221", "defect": "Ge on a site of Si next to a vacancy of O", "symbol": "Ge_Si–v_O(0)", "charge": 0, "series": ["Core-level shifts of Ge in α-quartz SiO₂", "Core-level shifts of the host's atoms around a guest on a site of Si next to a vacancy of O in α-quartz SiO₂"], "method": "Every value is calculated by DFT, and not measured, in the plane-wave PAW program VASP 6.6.1. The cell has 144 sites, on a lattice from r²SCAN in our DFT code, with one mean-value k-point, a cutoff of 410 eV, a finer grid for the density than usual and the PAW files Ge_d_GW, O and Si_GW. The start is the lowest state of this charge in an earlier search of many sites, shapes and spins, in r²SCAN and HSE06. Its relaxation is in the meta-GGA r²SCAN, as a closed shell. That state's bonds, charges and core levels are used to choose at most three atoms, within 5.5 Å of the defect. On that structure, r²SCAN, the screened hybrid HSE06 and the GGA PBEsol give each one's binding energy as the difference of two total energies (ΔSCF), without and with a whole core hole. Its electron leaves the cell, the valence electrons relax, and the atoms and the other core electrons are held. The hole has no spin, and there is no spin–orbit coupling. Such an energy holds a constant of the PAW file, so only its shift is given, from a reference in the same supercell. Our own code aligns each cell with the perfect one by its far atoms' core levels, and takes out the potential of a charged defect's images, as Kumagai and Oba's point charges (Phys. Rev. B 89, 195205) in the crystal's calculated static permittivity. Bader charges are from critic2, with the smooth valence density summed in the whole density's basins, so they can differ from all-electron ones. The warm-ups start from neutral atoms' density, which in a charged cell draws a harmless warning from VASP's mixer (BRMIX).", "definitions": "A positive shift is to a higher binding energy. It's that between two peaks of one sample, with one Fermi level, in the limit of few defects. A defect that moves the Fermi level also moves all the peaks together, which isn't counted. A charged defect's own potential is counted, with no screening by free carriers or by a nearby defect of the other sign. The initial-state part is from the Kohn–Sham core level in the ground state, and the screening part is the rest, which is negative where the electrons screen the hole better than at the reference. The final state is the one that an SCF with a closed shell reached, and there are no satellites, widths or intensities. Few atoms lie beside a dilute defect, so a shift doesn't show that its peak could be seen. A small v is a vacancy.", "lab_check": "This method missed its lab check, whose mark was a mean miss of 25%. On 36 shifts of a host's atom with one or two known bonds changed, r²SCAN's mean miss was 0.63 eV, or 56% of the measured shifts' mean size (59% in HSE06 and 52% in PBEsol). Of the 34 that were measured at 0.3 eV or more, it gave 33 the right sign and 1 almost no shift, but it gave the smaller shift of Si–H in silicon the wrong sign. All are lines of O, C, Si, Ge or As, so no metal's line was checked, and none was measured at a lone defect in a bulk crystal. They are of the same bond at a surface, at an interface or in a film, where its strain, screening and charge differ. Our shift was too large in 13 of the 14 where our defect was charged (mostly O–H), and too small in 15 of the 22 where it was neutral. On 6 shifts between two forms of a guest, mostly in heavily doped or implanted samples, r²SCAN's mean miss was 2.55 eV (89%), with every sign right. Most of that miss is from two shifts in SiO₂ between forms of opposite charge, which it made about 2.5 times too large.", "known_error": "In our tests in r²SCAN, a cell about twice as large moved 35 shifts at 16 charged defects by a mean 0.02 eV (1.5% of their mean size) and at most 0.08, and 12 shifts at 6 neutral ones by a mean 0.04 eV (6%) and at most 0.15, at a deep defect in silicon. A cutoff of 600 eV with harder PAW files for the light elements moved 20 shifts by a mean 0.01 eV (0.7%). Like atoms' core levels in the perfect cells differ by up to 0.04 eV, and mostly by under 0.01, so a shift of under 0.1 eV means little. Searching 61 defects again, with three times the random moves, found a lower state at 7 of their 183 stable charges (4%).", "notes": ["In our tests on a few gas molecules, the frozen core of this PAW file for Si made Si 2p shifts about 10% larger than all-electron ΔSCF's in PySCF with bonds to F or Cl, and about 20% with bonds to O."], "lines": [{"line": "Ge 2p", "atom": "Ge1", "which": "the defect's own Ge", "neighbours_in_r²SCAN": "3 O at 1.77 to 1.78 Å and 1 Si at 2.45 Å", "Bader_charge_in_r²SCAN_e": 1.67, "against": "the line of Ge_Si(0) in the same crystal", "shift_eV": {"r²SCAN": -0.74, "HSE06": -0.73, "PBEsol": -0.69}, "agreement_between_methods": "The three methods agree on the sign. They span 0.05 eV, or 7% of their mean size.", "parts_in_r²SCAN_eV": {"initial_state": -0.36, "screening": -0.38}, "alignment_and_images_included_in_r²SCAN_eV": -0.03, "reference_sites_in_r²SCAN": [{"neighbours": "4 O at 1.73 to 1.74 Å", "Bader_charge_e": 2.58}]}, {"line": "O 1s", "atom": "O5", "which": "the O whose bonds the defect changes most, or one of several such, which is on or near a site of its own, 1.8 Å from the nearest part of the defect", "neighbours_in_r²SCAN": "1 Si at 1.61 Å and 1 Ge at 1.78 Å", "Bader_charge_in_r²SCAN_e": -1.47, "against": "the line of O in the perfect crystal", "shift_eV": {"r²SCAN": -0.83, "HSE06": -0.8, "PBEsol": -0.79}, "agreement_between_methods": "The three methods agree on the sign. They span 0.04 eV, or 5% of their mean size.", "parts_in_r²SCAN_eV": {"initial_state": -0.24, "screening": -0.59}, "alignment_and_images_included_in_r²SCAN_eV": -0.04, "reference_sites_in_r²SCAN": [{"neighbours": "2 Si at 1.61 to 1.62 Å", "Bader_charge_e": -1.63}]}, {"line": "Si 2p", "atom": "Si2", "which": "the Si whose bonds the defect changes most, or one of several such, which is on or near a site of its own, 1.4 Å from the nearest part of the defect", "neighbours_in_r²SCAN": "3 O at 1.60 to 1.62 Å and 1 Ge at 2.45 Å", "Bader_charge_in_r²SCAN_e": 2.77, "against": "the line of Si in the perfect crystal", "agreement_between_methods": "The three methods don't settle the sign, as at least one is within 0.1 eV of zero. They span 0.06 eV, or 51% of their mean size.", "parts_in_r²SCAN_eV": {"initial_state": 0.44, "screening": -0.59}, "alignment_and_images_included_in_r²SCAN_eV": -0.04, "reference_sites_in_r²SCAN": [{"neighbours": "4 O at 1.61 to 1.62 Å", "Bader_charge_e": 3.26}]}], "structure_in_r²SCAN": {"shape": "One Ge lies 0.37 Å from a 4-fold site of Si, with 3 O at 1.77 to 1.78 Å and 1 Si at 2.45 Å. A 2-fold site of O is empty, 1.26 Å from the Ge.", "largest_force_eV_per_Å": 0.02, "triplet_above_the_closed_shell_at_this_structure_and_k_point_eV": 5.82, "nearest_and_most_shifted_atoms": {"columns": "atom, x, y and z (Å from the defect's middle), Bader charge (e), and initial-state shift (eV; Ge 2p, O 1s and Si 2p) from its own site in the perfect crystal, or for one of the defect's own atoms from its reference", "rows": ["Ge1 0.212 -0.551 0.213 +1.67 -0.36", "Si2 -0.980 1.005 -1.260 +2.77 +0.44", "O3 1.808 -0.396 0.966 -1.47 -0.17", "O4 0.332 -1.939 -0.883 -1.48 -0.36", "O5 -0.700 -1.235 1.579 -1.47 -0.24", "O6 -1.835 2.104 -0.467 -1.63 +0.35", "O7 -0.058 1.703 -2.391 -1.63 +0.39", "O8 -1.987 -0.040 -1.961 -1.62 +0.28", "Si9 -2.164 -1.062 2.215 +3.25 -0.20", "Si10 2.701 -0.999 2.175 +3.25 -0.10", "Si11 1.307 -3.095 -1.410 +3.25 -0.24", "O12 -0.218 1.764 2.836 -1.63 +0.10", "O13 -3.176 -0.553 1.058 -1.63 -0.07", "Si14 -2.087 3.381 0.500 +3.26 +0.17", "O15 2.825 0.005 -2.014 -1.63 +0.04", "O16 2.818 2.308 -0.741 -1.63 +0.06", "Si17 0.349 3.101 -3.122 +3.26 +0.24"]}, "references": {"Ge_Si(0)": "One Ge lies on a 4-fold site of Si, with 4 O at 1.73 to 1.74 Å."}, "primitive_cell_Å": ["4.9192 0.0000 0.0000", "-2.4596 4.2602 0.0000", "0.0000 0.0000 5.4160"], "supercell_matrix": [[-2, 1, 0], [-2, -3, 0], [2, 1, 2]], "nearest_image_Å": 13}, "run_times": ["r²SCAN relaxation in VASP, with core levels and a triplet's single point, 2 runs (143 to 144 atoms): 1,049 to 1,355 s each on 16 vCPUs (AMD EPYC).", "r²SCAN relaxation of the perfect cell in VASP, with core levels (144 atoms): 308 s on 16 vCPUs (AMD EPYC).", "r²SCAN single point in VASP, and its Bader charges in critic2, 3 runs (143 to 144 atoms): 312 to 444 s each on 16 vCPUs (AMD EPYC, Intel Xeon).", "r²SCAN single points without a core hole and with each, in VASP, from a semilocal warm-up, 4 runs (143 to 144 atoms): 367 to 864 s each on 16 vCPUs (AMD EPYC).", "HSE06 single point without a core hole, in VASP, from a semilocal warm-up, 3 runs (143 to 144 atoms): 564 to 854 s each on 16 vCPUs (AMD EPYC, Intel Xeon).", "HSE06 single point with a core hole, in VASP, from a semilocal warm-up, 6 runs (143 to 144 atoms): 628 to 1,283 s each on 16 vCPUs (AMD EPYC).", "PBEsol single points without a core hole and with each, in VASP, from a semilocal warm-up, 4 runs (143 to 144 atoms): 124 to 364 s each on 16 vCPUs (AMD EPYC).", "PBEsol single point without a core hole, in VASP, from a semilocal warm-up (144 atoms): 79 s on 16 vCPUs (Intel Xeon)."]}